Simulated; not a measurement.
{"subject": "Diffusion of Nb in place of Al, with one Al vacancy, along the Σ3 (111)[1-10] symmetric tilt boundary of RhAl (CsCl type)", "series": ["Vacancies, alone or with a guest, diffusing along the Σ3 (111)[1-10] symmetric tilt boundary of RhAl (CsCl type), in which the moving element changes", "Diffusion of Nb in place of Al, with one Al vacancy, along grain boundaries of RhAl (CsCl type), in which the boundary changes"], "method": "Plane-wave PAW r²SCAN, at a cutoff of 450 eV, with no spin–orbit coupling, zero-point energy, tunnelling or entropy. The periodic cell has 112 sites and one defect, 8.4 Å from its images. Its size is fixed, as are the atoms at its second boundary, 12.4 Å away. The perfect crystal's cell has 128 sites, and meshes that are about as dense. A learned potential proposed the defect's forms and the hops between them, some of several atoms at once, within about 4.5 Å of the boundary. An optimiser of ours then relaxed on r²SCAN's forces the forms that might be lowest, and the forms and saddles of the lowest routes, aiming at 0.03 eV/Å, on 6 k-points and with a Gaussian smearing of 0.25 eV. Those runs had no spin. It passed by those of the host's hops that the potential, corrected by the case's DFT results, put about 0.3 eV or more under their route's top. Hops in which atoms pass from site to site in a ring round the cell, or that take an antisite about half its width from the rest of the defect, were left out. Each relaxed hop was traced from end to end, in steps that move no atom by more than about 1 Å, so a short one may have no points but its ends and its top. No frequencies were calculated. Each energy is a single point on 39 k-points, with a search for lower electronic states, extrapolated from a smearing of 0.15 eV. There the program solves a few k-points and interpolates to the rest, and the search's trials take a coarser mesh. The other methods are such single points on r²SCAN's deciding structures, on 39 k-points, scaled to their own volume of RhAl: PBEsol (360 eV, lengths × 0.9977) and RPBE (360 eV, lengths × 1.0142). Lengths, charges and moments are r²SCAN's. A route is a chain of hops that carries Nb on without end, at least partly along the named direction, and its migration barrier is its highest point over that defect's lowest form. A guest and its vacancy or extra atom travel together, within about half the cell's width, so routes on which they part are left out. Of the host's atoms only Al was sent from site to site, so forms and routes with antisites weren't sought, though any that turned up count. They could raise or lower the barrier. Each migration barrier counts from the lowest state in its own cell, so where the boundary binds the mover it can have a higher one than the crystal and still carry more.", "known_errors": "In random cases without a gap, a second search, twice as hard and on another potential, changed the easiest direction's value by 0.03 eV on average (2% of the mean value), and by over 0.1 eV in 4 of 32, and the other direction's by 0.02 eV on average (1% of the mean value), and by over 0.1 eV in 3 of 32. In tests, mostly of metals' grain boundaries, a new search in a cell of about twice the area changed the easiest direction's value by 0.15 eV on average (8% of the mean value), and by over 0.1 eV in 7 of 12, and the other direction's by 0.13 eV on average (6% of the mean value), and by over 0.1 eV in 3 of 11. One ordered boundary or interface at 0 K isn't a real one, which is more disordered and has many routes. ", "lab_check": "Too few measurements could be compared to pass or fail our migration barriers in conducting compounds. The mean error of r²SCAN was 1.56 eV for 3 loosely measured activation energies of guests in films of TiN (205% of their size, with all of ours too high). Such measurements disagree widely, and a film may have open gaps between its grains.", "clean_boundary": {"method": "r²SCAN", "crystal": "CsCl type", "sigma": 3, "disorientation_deg": 60.0, "energy_J_m2": 1.667, "excess_volume_A": 0.4, "work_of_separation_J_m2": 3.26, "roomiest_hole_radius_A": 2.08, "roomiest_hole_radius_in_the_bulk_A": 1.67, "repeat_in_coincidence_cells": 1, "found_by": "A search of 989 trials on interatomic potentials, ranked by the learned PET-MAD, varied the grains' slide, the boundary's number of atoms and its repeat, at the crystal's composition. r²SCAN relaxed the lowest candidates, and this is the lowest of those that ended soundly, or the simplest that ties with it."}, "in_the_perfect_crystal": [{"defect": "Nb in place of Al, with one Al vacancy", "searched": {"PET-MAD": {"starts": 20, "forms": 4, "paths": 4}, "r²SCAN": {"forms": 4, "paths": 1}}, "forms": [{"form": "A", "Nb": {"neighbours_A": {"Rh": [2.56, 2.56, 2.57, 2.57, 2.65, 2.65, 2.65, 2.65], "Al": [3.0, 3.0, 3.0, 3.0, 3.08]}, "next_atom_beyond_those_A": 4.13, "Voronoi_volume_A3": 14.0, "from_the_nearest_Al_site_A": 0.09, "Bader_charge_e": 1.44}, "emptiest_Al_site_before_it_was_emptied": {"neighbours_A": {"Rh": [2.58, 2.58, 2.58, 2.58, 2.58, 2.58, 2.58, 2.58], "Al": [2.98, 2.98, 2.98, 2.98, 2.98, 2.98]}, "next_atom_beyond_those_A": 4.21, "Voronoi_volume_A3": 13.2}, "nearest_atom_to_that_site_now_A": 2.59, "Nb_to_that_A": 2.89, "over_the_lowest_form_eV": {"r²SCAN": 0.0}}, {"form": "B", "Nb": {"neighbours_A": {"Rh": [2.58, 2.6, 2.6, 2.6, 2.62, 2.62, 2.62, 2.64], "Al": [2.99, 2.99, 3.0, 3.03, 3.03, 3.03]}, "next_atom_beyond_those_A": 4.2, "Voronoi_volume_A3": 13.7, "from_the_nearest_Al_site_A": 0.04, "Bader_charge_e": 1.47}, "emptiest_Al_site_before_it_was_emptied": {"neighbours_A": {"Rh": [2.58, 2.58, 2.58, 2.58, 2.58, 2.58, 2.58, 2.58], "Al": [2.98, 2.98, 2.98, 2.98, 2.98, 2.98]}, "next_atom_beyond_those_A": 4.21, "Voronoi_volume_A3": 13.2}, "nearest_atom_to_that_site_now_A": 2.53, "Nb_to_that_A": 5.11, "over_the_lowest_form_eV": {"r²SCAN": 0.03}}, {"form": "C", "Nb": {"neighbours_A": {"Rh": [2.58, 2.58, 2.61, 2.61, 2.61, 2.61, 2.63, 2.63], "Al": [2.99, 2.99, 3.0, 3.0, 3.03, 3.03]}, "next_atom_beyond_those_A": 4.2, "Voronoi_volume_A3": 13.7, "from_the_nearest_Al_site_A": 0.03, "Bader_charge_e": 1.46}, "emptiest_Al_site_before_it_was_emptied": {"neighbours_A": {"Rh": [2.58, 2.58, 2.58, 2.58, 2.58, 2.58, 2.58, 2.58], "Al": [2.98, 2.98, 2.98, 2.98, 2.98, 2.98]}, "next_atom_beyond_those_A": 4.21, "Voronoi_volume_A3": 13.2}, "nearest_atom_to_that_site_now_A": 2.58, "Nb_to_that_A": 4.18, "over_the_lowest_form_eV": {"r²SCAN": 0.06}}], "main_hops": [{"hop": 1, "between_forms": ["A", "A"], "atoms_that_move_A": [["Nb", 2.8]], "Nb_at_the_top": {"neighbours_A": {"Rh": [2.39, 2.39, 2.39, 2.39]}, "next_atom_beyond_those_A": 3.3, "Voronoi_volume_A3": 17.9, "Bader_charge_e": 1.43}, "top_over_its_two_ends_eV": {"r²SCAN": [3.14, 3.14]}, "top_over_the_lowest_form_eV": {"r²SCAN": 3.14}}], "lowest_route_in_any_direction": {"hops_in_a_repeat": 5, "repeat_A": 2.98, "highest_hop": 1, "migration_barrier_eV": {"r²SCAN": 3.14, "PBEsol": 3.09, "RPBE": 2.84}}}], "at_the_boundary": [{"defect": "Nb in place of Al, with one Al vacancy", "searched": {"PET-MAD": {"starts": 52, "forms": 28, "paths": 31}, "r²SCAN": {"forms": 6, "paths": 4}}, "forms": [{"form": "A", "Nb": {"height_A": 0.39, "neighbours_A": {"Rh": [2.62, 2.62, 2.62, 2.77, 2.77, 2.77, 3.12, 3.22, 3.22, 3.23], "Al": [3.3, 3.3, 3.3]}, "next_atom_beyond_those_A": 3.87, "Voronoi_volume_A3": 17.6, "from_the_nearest_Al_site_A": 0.84}, "emptiest_Al_site_before_it_was_emptied": {"height_A": 1.22, "neighbours_A": {"Al": [2.45, 2.85, 2.85, 2.85], "Rh": [2.46, 2.53, 2.53, 2.53, 2.72, 2.72, 2.72]}, "next_atom_beyond_those_A": 3.99, "Voronoi_volume_A3": 13.6}, "nearest_atom_to_that_site_now_A": 1.61, "Nb_to_that_A": 1.61, "over_the_lowest_form_eV": {"r²SCAN": 0.0}}, {"form": "B", "Nb": {"height_A": 2.57, "neighbours_A": {"Rh": [2.52, 2.52, 2.58, 2.61, 2.62, 2.71, 2.71, 2.76], "Al": [2.9, 2.9, 3.04, 3.04, 3.15]}, "next_atom_beyond_those_A": 3.73, "Voronoi_volume_A3": 14.2, "from_the_nearest_Al_site_A": 0.17}, "emptiest_Al_site_before_it_was_emptied": {"height_A": 1.22, "neighbours_A": {"Al": [2.45, 2.85, 2.85, 2.85], "Rh": [2.46, 2.53, 2.53, 2.53, 2.72, 2.72, 2.72]}, "next_atom_beyond_those_A": 3.99, "Voronoi_volume_A3": 13.6}, "nearest_atom_to_that_site_now_A": 1.55, "Nb_to_that_A": 2.7, "host_atoms_well_off_their_sites": 1, "over_the_lowest_form_eV": {"r²SCAN": 0.56}}, {"form": "C", "Nb": {"height_A": 1.19, "neighbours_A": {"Rh": [2.51, 2.51, 2.51, 2.63, 2.67, 2.79, 2.79], "Al": [2.53, 2.97, 2.97]}, "next_atom_beyond_those_A": 3.91, "Voronoi_volume_A3": 14.8, "from_the_nearest_Al_site_A": 0.16}, "emptiest_Al_site_before_it_was_emptied": {"height_A": 2.71, "neighbours_A": {"Rh": [2.55, 2.55, 2.55, 2.62, 2.62, 2.62, 2.65, 2.71], "Al": [2.85, 2.85, 2.85, 3.01, 3.01, 3.01]}, "next_atom_beyond_those_A": 4.21, "Voronoi_volume_A3": 13.3}, "nearest_atom_to_that_site_now_A": 2.56, "Nb_to_that_A": 2.74, "over_the_lowest_form_eV": {"r²SCAN": 1.99}}], "main_hops": [{"hop": 1, "between_forms": ["C", "B"], "atoms_that_move_A": [["Nb", 2.59], ["Al", 1.0]], "Nb_at_the_top": {"height_A": 1.55, "neighbours_A": {"Rh": [2.4, 2.41, 2.42, 2.53], "Al": [2.81]}, "next_atom_beyond_those_A": 3.16, "Voronoi_volume_A3": 17.7}, "top_over_its_two_ends_eV": {"r²SCAN": [1.05, 2.49]}, "top_over_the_lowest_form_eV": {"r²SCAN": 3.05}}], "lowest_route_along_[1-10]": {"hops_in_a_repeat": 8, "repeat_A": {"[1-10]": 2.11, "[11-2]": 3.65}, "highest_hop": 1, "migration_barrier_eV": {"r²SCAN": 3.05, "PBEsol": 3.11, "RPBE": 2.69}}, "lowest_route_along_[11-2]": {"hops_in_a_repeat": 8, "repeat_A": {"[1-10]": 2.11, "[11-2]": 3.65}, "highest_hop": 1, "migration_barrier_eV": {"r²SCAN": 3.05, "PBEsol": 3.11, "RPBE": 2.69}}}], "result": {"in the perfect crystal": {"migration_barrier_eV": {"r²SCAN": 3.14, "PBEsol": 3.09, "RPBE": 2.84}}, "along [1-10]": {"migration_barrier_eV": {"r²SCAN": 3.05, "PBEsol": 3.11, "RPBE": 2.69}}, "along [11-2]": {"migration_barrier_eV": {"r²SCAN": 3.05, "PBEsol": 3.11, "RPBE": 2.69}}, "segregation_energy_eV_negative_if_bound": {"r²SCAN": -1.68, "PBEsol": -1.77, "RPBE": -1.43}, "easiest_top_over_the_lowest_state_in_the_perfect_crystal_eV": {"r²SCAN": 1.37, "PBEsol": 1.34, "RPBE": 1.26}, "easiest_direction_less_the_perfect_crystal_eV": {"r²SCAN": -0.09, "PBEsol": 0.03, "RPBE": -0.15}, "agreement": "In r²SCAN and RPBE the migration barrier is lower along the boundary. In PBEsol the difference is within 0.05 eV of zero. They span 0.18 eV, or 120% of the largest.", "with_the_segregation_energy_counted": {"about": "That difference plus the segregation energy is the change in the activation energy of the flux that this defect carries, while it's dilute and in equilibrium with the perfect crystal. A strongly bound one soon fills its sites, and then gains less. Another defect may carry more.", "easiest_direction_less_the_perfect_crystal_eV": {"r²SCAN": -1.77, "PBEsol": -1.75, "RPBE": -1.58}, "agreement": "The methods agree on the sign. In r²SCAN, PBEsol and RPBE that flux has a lower activation energy along the boundary. They span 0.19 eV, or 11% of the largest."}, "log10_rates": {"about": "The common logarithm of (kT/h) exp(−E/kT), per second, with that migration barrier as E. The prefactor is assumed, and entropies and correlation are left out, so it may be off by a few powers of ten. It's for a defect that is already there.", "at_100_C": {"easiest direction": {"r²SCAN": -28.3, "PBEsol": -29.1, "RPBE": -23.4, "spread": 5.7}, "perfect crystal": {"r²SCAN": -29.5, "PBEsol": -28.8, "RPBE": -25.5, "spread": 4.0}}, "at_400_C": {"easiest direction": {"r²SCAN": -9.7, "PBEsol": -10.1, "RPBE": -7.0, "spread": 3.1}, "perfect crystal": {"r²SCAN": -10.4, "PBEsol": -10.0, "RPBE": -8.1, "spread": 2.3}}}}, "structures": {"of": "Nb in place of Al, with one Al vacancy, at the boundary, relaxed in r²SCAN", "cell_A": [[8.4246, 0.0, 0.0], [4.2123, 7.2959, 0.0], [0.0, 0.0, 24.8671]], "boundary_at_z_A": 12.43, "symbols": "Rh Rh Rh Rh Rh Rh Rh Rh Rh Rh Rh Rh Al Al Al Al Al Al Al Al Rh Rh Rh Rh Rh Rh Rh Rh Rh Rh Rh Rh Rh Rh Rh Rh Rh Rh Rh Rh Rh Rh Rh Rh Rh Rh Rh Rh Rh Rh Rh Rh Rh Rh Rh Rh Rh Rh Rh Rh Rh Rh Rh Rh Al Al Al Al Al Al Al Al Al Al Al Al Al Al Al Al Al Al Al Al Al Al Al Al Al Al Al Al Al Al Al Al Al Al Al Al Al Al Al Al Al Al Al Al Al Al Nb", "lowest_form_A": [[2.11, 1.22, 0.0], [4.21, 2.43, 1.93], [4.21, 2.43, 22.93], [4.21, 4.86, 0.0], [6.32, 6.08, 1.93], [6.32, 6.08, 22.93], [6.32, 1.22, 0.0], [8.43, 2.43, 1.93], [8.43, 2.43, 22.93], [8.43, 4.86, 0.0], [10.53, 6.08, 1.93], [10.53, 6.08, 22.93], [0.0, 0.0, 1.22], [0.0, 0.0, 23.64], [2.11, 3.65, 1.22], [2.11, 3.65, 23.64], [4.21, 0.0, 1.22], [4.21, 0.0, 23.64], [6.32, 3.65, 1.22], [6.32, 3.65, 23.64], [0.0, -0.0, 3.7], [2.1, 1.21, 5.4], [4.21, 2.43, 7.12], [0.0, -0.0, 8.93], [2.07, 1.19, 10.64], [4.21, 2.43, 12.41], [2.06, 1.18, 14.22], [0.0, -0.0, 16.0], [4.21, 2.43, 17.75], [2.1, 1.21, 19.47], [0.0, 0.0, 21.17], [2.1, 3.65, 3.69], [4.21, 4.86, 5.4], [6.31, 6.08, 7.12], [2.12, 3.64, 8.79], [4.21, 4.9, 10.65], [6.46, 6.0, 12.43], [4.21, 4.91, 14.22], [2.12, 3.64, 16.08], [6.32, 6.08, 17.75], [4.21, 4.87, 19.47], [2.11, 3.65, 21.18], [4.21, -0.0, 3.69], [6.32, 1.21, 5.4], [8.43, 2.42, 7.12], [4.21, 0.01, 8.79], [6.35, 1.19, 10.64], [8.42, 2.58, 12.43], [6.36, 1.18, 14.22], [4.21, 0.01, 16.08], [8.42, 2.43, 17.75], [6.32, 1.21, 19.47], [4.21, 0.0, 21.18], [6.32, 3.65, 3.69], [8.43, 4.86, 5.39], [10.54, 6.08, 7.12], [6.31, 3.64, 8.79], [8.43, 4.86, 10.48], [10.39, 6.0, 12.43], [8.42, 4.86, 14.4], [6.31, 3.64, 16.08], [10.53, 6.08, 17.75], [8.42, 4.86, 19.49], [6.32, 3.65, 21.18], [2.1, 1.22, 2.73], [4.21, 2.43, 4.5], [0.0, -0.0, 6.3], [2.09, 1.2, 8.03], [4.21, 2.43, 9.76], [4.21, 2.43, 15.07], [2.09, 1.2, 16.83], [0.0, -0.0, 18.57], [4.21, 2.43, 20.36], [2.1, 1.22, 22.14], [4.21, 4.86, 2.73], [6.32, 6.08, 4.5], [2.11, 3.64, 6.25], [4.21, 4.88, 8.03], [6.29, 6.09, 9.78], [2.11, 3.64, 11.22], [2.11, 3.64, 13.66], [6.28, 6.1, 15.09], [4.21, 4.87, 16.83], [2.11, 3.64, 18.62], [6.32, 6.08, 20.36], [4.21, 4.86, 22.14], [6.32, 1.22, 2.73], [8.42, 2.43, 4.5], [4.21, 0.0, 6.25], [6.33, 1.2, 8.03], [8.43, 2.39, 9.78], [4.21, -0.0, 11.22], [4.21, 0.0, 13.66], [8.42, 2.38, 15.09], [6.33, 1.2, 16.83], [4.21, 0.0, 18.62], [8.43, 2.43, 20.36], [6.32, 1.22, 22.14], [8.42, 4.86, 2.72], [10.53, 6.08, 4.5], [6.31, 3.64, 6.25], [8.43, 4.86, 7.97], [10.56, 6.09, 9.78], [6.32, 3.64, 11.22], [6.31, 3.64, 13.66], [10.57, 6.1, 15.09], [8.42, 4.86, 16.89], [6.31, 3.64, 18.62], [10.53, 6.08, 20.36], [8.43, 4.86, 22.14], [0.0, -0.0, 12.05]], "top_of_the_easiest_route_A": [[2.11, 1.22, 0.0], [4.21, 2.43, 1.93], [4.21, 2.43, 22.93], [4.21, 4.86, 0.0], [6.32, 6.08, 1.93], [6.32, 6.08, 22.93], [6.32, 1.22, 0.0], [8.43, 2.43, 1.93], [8.43, 2.43, 22.93], [8.43, 4.86, 0.0], [10.53, 6.08, 1.93], [10.53, 6.08, 22.93], [0.0, 0.0, 1.22], [0.0, 0.0, 23.64], [2.11, 3.65, 1.22], [2.11, 3.65, 23.64], [4.21, 0.0, 1.22], [4.21, 0.0, 23.64], [6.32, 3.65, 1.22], [6.32, 3.65, 23.64], [-0.02, 0.01, 3.67], [2.06, 1.25, 5.35], [4.15, 2.47, 7.06], [-0.09, 0.05, 8.72], [2.17, 1.49, 10.47], [4.32, 2.37, 12.5], [2.18, 1.14, 14.35], [0.07, -0.04, 16.07], [4.28, 2.39, 17.8], [2.15, 1.19, 19.51], [0.02, -0.02, 21.19], [2.08, 3.66, 3.67], [4.16, 4.88, 5.35], [6.25, 6.12, 7.06], [1.98, 3.72, 8.7], [4.0, 4.67, 10.47], [6.57, 5.93, 12.75], [4.31, 4.83, 14.35], [2.21, 3.58, 16.12], [6.38, 6.04, 17.81], [4.26, 4.84, 19.51], [2.13, 3.63, 21.19], [4.18, 0.02, 3.68], [6.27, 1.24, 5.36], [8.36, 2.47, 7.06], [4.15, 0.04, 8.75], [6.35, 1.2, 10.56], [8.47, 2.44, 12.46], [6.41, 1.16, 14.38], [4.29, -0.05, 16.13], [8.49, 2.39, 17.79], [6.37, 1.19, 19.51], [4.24, -0.02, 21.19], [6.29, 3.66, 3.68], [8.38, 4.89, 5.34], [10.46, 6.12, 7.06], [6.25, 3.68, 8.75], [8.23, 4.97, 10.47], [10.55, 6.04, 12.46], [8.56, 4.78, 14.43], [6.4, 3.59, 16.13], [10.6, 6.04, 17.79], [8.47, 4.84, 19.51], [6.34, 3.63, 21.19], [2.09, 1.22, 2.72], [4.18, 2.45, 4.48], [-0.05, 0.03, 6.21], [2.04, 1.24, 7.96], [4.3, 2.38, 9.66], [0.02, -0.02, 13.43], [4.29, 2.38, 15.15], [2.17, 1.17, 16.9], [0.05, -0.03, 18.63], [4.25, 2.41, 20.39], [2.12, 1.21, 22.16], [4.2, 4.87, 2.72], [6.28, 6.1, 4.5], [2.05, 3.68, 6.21], [4.16, 4.9, 7.96], [1.8, 3.82, 11.21], [2.24, 3.56, 13.63], [6.4, 6.03, 15.25], [4.28, 4.82, 16.9], [2.16, 3.61, 18.65], [6.35, 6.06, 20.4], [4.22, 4.86, 22.16], [6.31, 1.22, 2.72], [8.39, 2.45, 4.48], [4.16, 0.03, 6.22], [6.25, 1.25, 7.98], [8.34, 2.46, 9.73], [4.13, 0.05, 11.22], [4.36, -0.05, 13.67], [8.53, 2.37, 15.14], [6.4, 1.17, 16.92], [4.27, -0.03, 18.66], [8.46, 2.41, 20.39], [6.33, 1.21, 22.16], [8.41, 4.87, 2.71], [10.5, 6.1, 4.48], [6.26, 3.68, 6.22], [8.32, 4.92, 7.95], [10.46, 6.14, 9.73], [6.23, 3.69, 11.22], [6.43, 3.54, 13.67], [10.64, 6.02, 15.14], [8.51, 4.81, 16.93], [6.37, 3.61, 18.66], [10.57, 6.06, 20.39], [8.44, 4.86, 22.16], [1.06, -0.61, 10.88]]}, "run_times": ["search for forms and paths on the learned potential PET-MAD (111 atoms): 564 s on 16 vCPUs (Intel Xeon 6975P-C).", "force constants on the learned potential PET-MAD, from which DFT's optimiser starts, 3 runs (111 atoms): 41 to 113 s each on 8 vCPUs (AMD EPYC 9755).", "r²SCAN relaxations of forms, paths and saddles in the DFT code, 3 runs (111 atoms): 30 to 55 s each on one H100.", "search for forms and paths on the learned potential PET-MAD, 6 runs (111 to 127 atoms): 1 to 115 s each on 8 vCPUs (AMD EPYC 9755).", "r²SCAN single point, with a search for lower electronic states, in the DFT code, 5 runs (111 to 112 atoms): 684 to 966 s each on 8 vCPUs (AMD EPYC 9755, Intel Xeon).", "PBEsol stresses of the perfect crystal, for its lattice, in the DFT code (2 atoms): 10 s on 16 vCPUs (AMD EPYC).", "PBEsol single point, with a search for lower electronic states, in the DFT code, 3 runs (111 to 112 atoms): 338 to 381 s each on 8 vCPUs (AMD EPYC 9755, Intel Xeon).", "RPBE stresses of the perfect crystal, for its lattice, in the DFT code (2 atoms): 8 s on 16 vCPUs (AMD EPYC).", "RPBE single point, with a search for lower electronic states, in the DFT code, 3 runs (111 to 112 atoms): 334 to 363 s each on 8 vCPUs (AMD EPYC, AMD EPYC 9755).", "r²SCAN relaxations of forms, paths and saddles in the DFT code, 4 runs (127 atoms): 243 to 768 s each on 8 vCPUs (AMD EPYC 9755).", "r²SCAN single point, with a search for lower electronic states, in the DFT code, 4 runs (127 atoms): 32 to 37 s each on one H100.", "PBEsol single point, with a search for lower electronic states, in the DFT code, 3 runs (127 atoms): 18 to 28 s each on one H100.", "RPBE single point, with a search for lower electronic states, in the DFT code, 3 runs (127 atoms): 18 to 34 s each on one H100.", "r²SCAN single point, with a search for lower electronic states, in the DFT code (128 atoms): 207 s on 16 vCPUs (AMD EPYC).", "PBEsol single point, with a search for lower electronic states, in the DFT code (128 atoms): 87 s on 16 vCPUs (AMD EPYC).", "RPBE single point, with a search for lower electronic states, in the DFT code (128 atoms): 80 s on 16 vCPUs (AMD EPYC)."]}